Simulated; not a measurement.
{"property": "core-level binding energies and their shifts (XPS)", "surface": "bare W(110)", "species": "What this step leaves on the surface.", "notation": "A star marks what is bound to the surface.", "molecules": ["MoCl₅, molybdenum pentachloride"], "structure_from": "r²SCAN+rVV10 in our DFT code relaxed it, after a search with a learned potential. Nothing here shows that the step occurs, and the product may have lower forms.", "series": ["Core levels after a step on several surfaces: first MoCl₅ dissociates at its bond to Cl; then the fragment gives Cl to the face; and in this step the fragment gives Cl to the face, changing the surface", "Core levels after a step on bare W(110): MoCl₅ loses one Cl after another, the first as it arrives from the gas, changing the number of ligands already lost"], "slab": "The slab was cut from the bulk crystal, with 4 atomic layers. The lowest 2 are held at the bulk's places. Here its cell has 64 W, Mo and 5 Cl in all, on 1.13 nm², which makes 0.88 of the added species per nm².", "definition": "A binding energy is the energy that takes one electron out of that atom's core shell, with the other electrons relaxed and the nuclei held, as in the main line of an X-ray photoelectron spectrum (XPS). It counts from the Fermi level. For a shift from a gas, the clean face's work function is added. A shift is this line less the other, so that a positive one is a higher binding energy. Its initial-state part is the change in the depth of the shell's Kohn–Sham level without a hole, and its final-state part is the rest, which is negative where the hole is better screened. Satellites, multiplets and vibrations are left out.", "method": "Plane-wave PAW DFT in VASP 6.6.1, in r²SCAN, RPBE and PBEsol, all on that one structure, with a cutoff of 450 eV, real-space projectors, Gaussian smearing of 0.15 eV, a Γ-centred 3×3 mesh, and the Coulomb kernel cut off across the vacuum. The PAW files are W_sv_GW, Mo_sv and Cl_GW. Each energy is the difference of two self-consistent total energies, with and without the hole (ΔSCF). The hole is spherical and has no spin, and the rest of the core is frozen. The runs have no spin. The electron goes to the Fermi level. Our own classical correction, for a charge and its mirror image with the calculated dipole, takes out the repulsion of the hole's periodic images. Charges are Bader's, from critic2, and count the hole's own. They're only a rough guide to a shift, since a hole makes its atom's basin swell, and the border between two atoms of one element moves easily. So a species' gain of Bader electrons overstates what the hole draws from the slab, most of all where its atom is bonded to the surface. A bond here is a distance within about 0.4 Å of the sum of two covalent radii.", "scale": "The calculation gives only differences, so each functional is made to match one measured line of each element, which no shift depends on: Mo 3d5/2 at 227.9 eV from the Fermi level in molybdenum (as given by the X-Ray Data Booklet); Cl 2p3/2 at 207.39 eV in HCl gas (as given by Beach, 1985); W 4f7/2 at 31.4 eV from the Fermi level in tungsten (as given by the X-Ray Data Booklet).", "known_errors": "Our lab check was on faces of metals, clean and with atoms or small molecules. r²SCAN missed 19 measured shifts of the substrate's own top atoms by 0.07 eV on average, or 20% of their mean size (RPBE by 0.06 eV and PBEsol by 0.06 eV), and by 0.1 at most, and had the right sign in 15 of the 15 of 0.2 eV or more. It missed 34 binding energies by 0.20 eV on average, or 0.05% (RPBE by 0.26 eV and PBEsol by 0.27 eV), and by 0.7 at most. In a change of those from one species or surface to another it missed by 0.29 eV, or 23% of the changes' mean size. That met our own marks. It had no case like this one, with such a species on this sort of substrate, so these values' errors may be larger. A transition metal's own line in a compound is less sure: r²SCAN missed 6 measured shifts of Ti, Cr, Fe and Co between gases by 0.45 eV on average, or 18% (HSE06 by 0.30 eV). The scale of Mo is set in a metallic crystal, and carries over to other materials less well. On such scales r²SCAN's binding energies of gases were off from measurements by -0.1 to +0.1 eV for Sn, -1.2 to -0.3 eV for Ti, -1.1 to -0.3 eV for Cr, +0.3 to +0.4 eV for Fe and +0.2 to +0.9 eV for Co (at most 0.3%), and no other element was tested. A distance between such a line and another element's has that error too, and shifts between like compounds should be surer. On the molecules by which we chose the PAW files, r²SCAN's shifts differed on average from those of all-electron PySCF, whose whole core relaxes, by 0.17 eV for Mo (3%; 4 molecules; 0.04 eV in the final-state part alone), 0.09 eV for Cl (3%; 7 molecules; 0.03 eV in the final-state part alone) and 0.07 eV for W (1%; 4 molecules; 0.03 eV in the final-state part alone). In tests on Al, Cu or Ru, a line moved by 0.02 eV on average and 0.07 at most with the holes twice as far apart, at the same coverage (6 holes, in PBEsol); by 0.01 eV on average and 0.02 at most with a finer k-mesh (6 holes, in PBEsol); by 0.04 eV on average and 0.14 at most with a cutoff of 600 eV and exact projectors (6 holes, in r²SCAN). At the top of a tall species the holes' distance moved one by 0.11 eV. No thicker slab of a metal was tested. No shift of a surface species from a free molecule was checked against measurements, and such a one also has the error of the face's vacuum level. The lines are for this coverage, and include the field of the species in the other cells. In three PBEsol tests outside metals, a quarter of the coverage moved a line by 0.14 to 0.37 eV, or 14 to 27% of the species' change to the vacuum level. A line also depends on its structure: bonds 0.02 Å shorter moved one molecule's Hf 4f by 0.22 eV.", "doubts_on_the_structure": ["Each line's atom is described by its bonds in the structure that was used."], "substrate": {"about": "Its own lines are of a hole in a supercell of 64 atoms of the bulk crystal, at the slab's calculated lattice. The scales' crystals have lattices of their own, so even a pure metal's line can differ a little from the one that sets its scale.", "binding_energy_eV": {"W 4f7/2": {"r²SCAN": 31.39, "RPBE": 31.39, "PBEsol": 31.39}}, "clean_face's_work_function_eV": {"r²SCAN": 4.92, "RPBE": 4.68, "PBEsol": 4.92}, "work_function_with_the_species_in_r²SCAN_eV": 4.16}, "lines": [{"line": "Mo 3d5/2", "atom": "Mo1", "which_is": "Mo in ClMo, bonded to Cl, and to 4 W of the surface", "atoms_like_it_with_itself": 1, "bond_lengths_ang": {"Cl": [2.66], "surface W": [2.48, 2.48, 2.59, 3.06]}, "height_over_the_clean_face's_outermost_heavy_atom_ang": 1.9, "binding_energy_eV": {"r²SCAN": 227.21, "RPBE": 227.18, "PBEsol": 227.2}, "shifts": [{"from": "free Mo(CO)6's Mo bonded to 6 C", "eV": {"r²SCAN": -2.72, "RPBE": -2.85, "PBEsol": -2.67}, "initial-state_part_in_r²SCAN_eV": 0.34, "final-state_part_in_r²SCAN_eV": -3.06}], "in_r²SCAN": {"bader_charge_without_and_with_the_hole_e": [0.1, -0.23], "species'_gain_of_bader_electrons_with_the_hole": 1.31, "correction_for_the_hole's_images_already_included_eV": 0.0}}, {"line": "Cl 2p3/2", "atom": "Cl2", "which_is": "Cl, bonded to 3 W of the surface", "atoms_like_it_with_itself": 4, "bond_lengths_ang": {"surface W": [2.52, 2.58, 2.6]}, "height_over_the_clean_face's_outermost_heavy_atom_ang": 2.0, "binding_energy_eV": {"r²SCAN": 199.46, "RPBE": 199.49, "PBEsol": 199.53}, "shifts": [{"from": "free HCl's Cl bonded to H", "eV": {"r²SCAN": -3.02, "RPBE": -3.22, "PBEsol": -2.95}, "initial-state_part_in_r²SCAN_eV": 1.4, "final-state_part_in_r²SCAN_eV": -4.42}], "in_r²SCAN": {"bader_charge_without_and_with_the_hole_e": [-0.63, -0.12], "species'_gain_of_bader_electrons_with_the_hole": 0.58, "range_of_the_like_atoms'_initial-state_shifts_from_this_one_eV": [-0.03, 0.11], "correction_for_the_hole's_images_already_included_eV": 0.0}}, {"line": "Cl 2p3/2", "atom": "Cl3", "which_is": "Cl in ClMo, bonded to Mo, and to 2 W of the surface", "atoms_like_it_with_itself": 1, "bond_lengths_ang": {"Mo": [2.66], "surface W": [2.61, 2.71]}, "height_over_the_clean_face's_outermost_heavy_atom_ang": 2.3, "binding_energy_eV": {"r²SCAN": 198.82, "RPBE": 198.85, "PBEsol": 198.9}, "shifts": [{"from": "free HCl's Cl bonded to H", "eV": {"r²SCAN": -3.65, "RPBE": -3.86, "PBEsol": -3.58}, "initial-state_part_in_r²SCAN_eV": 0.77, "final-state_part_in_r²SCAN_eV": -4.42}], "in_r²SCAN": {"bader_charge_without_and_with_the_hole_e": [-0.64, -0.09], "species'_gain_of_bader_electrons_with_the_hole": 0.68, "correction_for_the_hole's_images_already_included_eV": -0.01}}, {"line": "W 4f7/2", "atom": "W4", "which_is": "surface W bonded to 10 W, and to Mo and Cl of the species", "atoms_like_it_with_itself": 2, "bond_lengths_ang": {"W": "2.69 to 3.24", "species Mo": [2.48], "species Cl": [2.61]}, "height_over_the_clean_face's_outermost_heavy_atom_ang": 0.0, "binding_energy_eV": {"r²SCAN": 31.27, "RPBE": 31.28, "PBEsol": 31.29}, "shifts": [{"from": "the substrate's own line", "eV": {"r²SCAN": -0.12, "RPBE": -0.11, "PBEsol": -0.1}, "initial-state_part_in_r²SCAN_eV": -0.09, "final-state_part_in_r²SCAN_eV": -0.03}], "in_r²SCAN": {"bader_charge_without_and_with_the_hole_e": [0.19, -0.41], "range_of_the_like_atoms'_initial-state_shifts_from_this_one_eV": [0.0, 0.15], "correction_for_the_hole's_images_already_included_eV": 0.0}}, {"line": "W 4f7/2", "atom": "W5", "which_is": "surface W bonded to 10 W, and to 2 Cl of the species", "atoms_like_it_with_itself": 1, "bond_lengths_ang": {"W": "2.75 to 3.18", "species Cl": [2.6, 2.6]}, "height_over_the_clean_face's_outermost_heavy_atom_ang": 0.1, "binding_energy_eV": {"r²SCAN": 31.48, "RPBE": 31.46, "PBEsol": 31.47}, "shifts": [{"from": "the substrate's own line", "eV": {"r²SCAN": 0.09, "RPBE": 0.07, "PBEsol": 0.08}, "initial-state_part_in_r²SCAN_eV": 0.34, "final-state_part_in_r²SCAN_eV": -0.25}], "in_r²SCAN": {"bader_charge_without_and_with_the_hole_e": [0.28, -0.24], "correction_for_the_hole's_images_already_included_eV": 0.0}}, {"line": "W 4f7/2", "atom": "W6", "which_is": "surface W bonded to 10 W, and to Cl of the species", "atoms_like_it_with_itself": 10, "bond_lengths_ang": {"W": "2.65 to 3.19", "species Cl": [2.6]}, "height_over_the_clean_face's_outermost_heavy_atom_ang": 0.0, "binding_energy_eV": {"r²SCAN": 31.17, "RPBE": 31.18, "PBEsol": 31.2}, "shifts": [{"from": "the substrate's own line", "eV": {"r²SCAN": -0.22, "RPBE": -0.21, "PBEsol": -0.19}, "initial-state_part_in_r²SCAN_eV": -0.03, "final-state_part_in_r²SCAN_eV": -0.19}], "in_r²SCAN": {"bader_charge_without_and_with_the_hole_e": [0.16, -0.4], "range_of_the_like_atoms'_initial-state_shifts_from_this_one_eV": [-0.06, 0.13], "correction_for_the_hole's_images_already_included_eV": 0.0}}, {"line": "W 4f7/2", "atom": "W7", "which_is": "surface W bonded to 10 W, and to Mo of the species", "atoms_like_it_with_itself": 2, "bond_lengths_ang": {"W": "2.67 to 3.24", "species Mo": [2.48]}, "height_over_the_clean_face's_outermost_heavy_atom_ang": 0.0, "binding_energy_eV": {"r²SCAN": 31.01, "RPBE": 31.04, "PBEsol": 31.05}, "shifts": [{"from": "the substrate's own line", "eV": {"r²SCAN": -0.38, "RPBE": -0.35, "PBEsol": -0.34}, "initial-state_part_in_r²SCAN_eV": -0.36, "final-state_part_in_r²SCAN_eV": -0.02}], "in_r²SCAN": {"bader_charge_without_and_with_the_hole_e": [0.0, -0.62], "range_of_the_like_atoms'_initial-state_shifts_from_this_one_eV": [0.0, 0.23], "correction_for_the_hole's_images_already_included_eV": 0.0}}], "agreement_of_the_functionals": {"shifts_whose_sign_they_agree_on": 6, "shifts_whose_sign_they_disagree_on": 0, "other_shifts_within_0.1_eV_of_zero_in_one_or_more": 1, "their_mean_span": "0.12 eV, or 8% of the shifts' mean size"}, "clean_face's_top_atoms'_binding_energies_in_r²SCAN_eV": ["W bonded to 10 W, 0.0 Å deep: 31.16", "W bonded to 14 W, 2.2 Å deep: 31.40"], "structure": {"about": "In Å, with z along the outward normal. The atoms with lines are numbered, and the rest of the species and the slab's nearest atoms follow.", "cell_ang": [[10.951, 0.0, 0.0], [-3.65, 10.325, 0.0], [0.0, 0.0, 19.0]], "atoms": ["Mo1 0.00 0.00 0.00", "Cl2 3.33 -2.34 0.12", "Cl3 -0.17 -2.62 0.45", "W4 -0.70 -1.50 -1.85", "W5 -5.23 -4.06 -1.76", "W6 4.75 -1.48 -1.87", "W7 1.18 1.14 -1.86", "Cl -3.63 -3.14 0.07", "Cl -1.87 -8.34 0.10", "Cl -5.59 -5.84 0.10", "W -0.62 -9.27 -1.82", "W -4.32 -6.66 -1.87", "W -2.45 -4.13 -1.89", "W 2.03 -1.39 -1.81", "W -3.48 -1.46 -1.85", "W -7.10 -6.60 -1.83", "W 2.95 -3.98 -1.84", "W -1.55 1.09 -1.76", "W -1.61 -6.62 -1.83", "W -3.41 -9.19 -1.84", "W 3.90 -2.77 -4.02", "W 2.08 2.41 -4.05", "W -1.59 -2.79 -4.04", "W 5.73 -0.17 -4.03", "W 0.26 -4.06 -1.80", "W 0.24 -0.18 -4.04", "W -6.16 -5.34 -4.01", "W -4.33 -2.75 -4.02", "W 2.98 -0.18 -4.03", "W -2.49 -0.19 -4.03", "W -0.67 2.40 -4.03", "W 1.15 -2.77 -4.01", "W -3.42 -5.34 -4.00"]}, "run_times": ["the ground state of a slab in VASP, in PBEsol and then RPBE and then r²SCAN (70 atoms): 2,244 s on 16 vCPUs (Intel Xeon).", "a core hole of a slab in VASP, in PBEsol and then RPBE and then r²SCAN, 7 runs (70 atoms): 2,729 to 11,155 s each on 16 vCPUs (AMD EPYC, Intel Xeon)."]}